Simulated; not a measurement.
{"formula": "CuAl0.625Ga0.375S2", "space_group": "I-42d", "property": "random alloy", "of": {"alloy": "CuAl1-xGaxS2", "x": 0.375}, "method": {"name": "r²SCAN on a special quasirandom cell of 128 atoms, at 0 K and without the entropy of mixing; the gap is HSE06's without spin–orbit coupling, self-consistent on one k-point, plus what a dense mesh adds in the end members, and with degenerate band edges averaged", "program": "The DFT code, and icet 4.0 for the arrangement", "known_error": "In our tests on 14 alloys of tetrahedral semiconductors, the gap (with spin–orbit coupling, where that was calculated) was on average 0.2 eV narrower than the measured one (mostly at low temperature); outside the nitrides the bowing was on average 0.1 eV off, and usually too small; and six alloys' interaction parameters lay on average 0.03 eV from those fitted to phase diagrams, usually above."}, "notes": ["The distances are means over each shared site's 4 nearest atoms.", "The formation energy is relative to fcc Cu, fcc Al, α-Ga and orthorhombic S₈."], "values": {"band_gap_eV": 2.68, "band_gap_with_spin_orbit_eV": 2.67, "gap_type": "direct", "valence_top_at": "Γ", "conduction_bottom_at": "Γ", "bowing_at_this_x_eV": 0.45, "end_members_gaps_in_this_structure_eV": {"CuAlS2": 3.16, "CuGaS2": 2.15}, "mixing_energy_meV_per_atom": 0.7, "interaction_parameter_eV_per_shared_site": 0.011, "formation_energy_eV_per_atom": -0.873, "density_g_per_cm3": 3.84, "volume_Å3_per_atom": 18.44, "volume_above_vegards_law_percent": 0.0, "mean_nearest_neighbour_distances_Å": {"Al–S": 2.27, "Ga–S": 2.29}}, "structure": {"cell": {"a": 5.304, "c": 10.488}, "sites": [["Cu", "4a", 0, 0, 0], [{"Al": 0.625, "Ga": 0.375}, "4b", 0, 0, 0.5], ["S", "8d", 0.2543, 0.25, 0.125]], "relaxed_in": "r²SCAN", "starting_structure": "one between the relaxed CuAlS2 and CuGaS2, both begun in the structure of CuAlS2, which is a measured one from the Crystallography Open Database"}, "ground_state": {"method": "r²SCAN", "program": "dft", "energy_above_hull_meV_per_atom": 1}, "notes_on_the_results": {"notes": ["The structure is the supercell's average, in CuAlS2's symmetry, and the atoms lie up to 0.03 Å from its sites. A learned potential took the relaxation's first steps, and DFT finished it."]}, "run_times": {"this_property": ["r²SCAN single point, 6 runs (8 atoms): from 7 s to 13 s (both of those: 128 k-points) on 4 vCPUs (AMD EPYC), summing to 59 s.", "r²SCAN relaxation, 2 runs (8 atoms, 75 k-points, 4 steps): 9 to 10 s each on 4 vCPUs (AMD EPYC).", "r²SCAN relaxation (128 atoms, 2×2×2 k-mesh, 3 steps): 2.1 min on 16 vCPUs (AMD EPYC).", "r²SCAN single point with band energies, 6 runs (8 atoms): from 6 s (75 k-points, bands at 11 k-points) to 14 s (75 k-points, bands at 61 k-points) on 4 vCPUs (AMD EPYC), summing to 53 s.", "r²SCAN single point with band energies (128 atoms, 1 k-point, bands at 1 k-point): 32 s on 16 vCPUs (AMD EPYC).", "The learned potential PET-MAD, first guess at the structure, which DFT may not use (8 atoms): 11 s on 4 vCPUs (Intel Xeon).", "The learned potential PET-MAD, relaxations of the shaken end members, with the choice of their supercell (128 atoms): 52 s on 4 vCPUs (Intel Xeon).", "HSE06 single point with band energies, 4 runs (8 atoms, bands at 2 k-points): from 13 s (75 k-points) to 32 s (5×5×5 k-mesh) on 16 vCPUs (AMD EPYC), summing to 90 s.", "icet and the learned potential PET-MAD, search for a special quasirandom structure, and its relaxation to start DFT from (128 atoms): 41 s on 4 vCPUs (Intel Xeon).", "r²SCAN+SOC single point with band energies, 2 runs (8 atoms, 16 k-points, bands at 2 k-points): 15 to 19 s each on 4 vCPUs (AMD EPYC).", "HSE06 single point with unfolded bands (128 atoms, 1 k-point, bands at 1 k-point): 20 min on 32 vCPUs (AMD EPYC).", "Together these used 12 vCPU-hours.", "Its runs, timed or not, include those on its pure end members."]}}